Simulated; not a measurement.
{"formula": "Zr6CoPd", "space_group": "I4/mmm", "property": "magnetic moments under pressure", "method": {"name": "r²SCAN, from cells of slightly less and more volume with the shape and atoms relaxed, at 0 K", "program": "dft", "known_error": "In our tests of r²SCAN on three strongly magnetic metals, the net moment's fall with pressure was within 12% of the measured one in two of them, but three times too small in YFe₂, and in 29 crystals whose d ln m/d ln V was 1 or more, another meta-GGA found no magnetic order in half, and typically differed by a factor of two in the rest."}, "notes": ["The remaining notes are on the crystal's structure and ground state.", "r²SCAN puts the magnetic metals Cr, Fe and Co too low in energy beside many of their compounds, so one that has been made can seem unstable, most of all where that element is among its competing phases.", "r²SCAN can give a metal moments that are too large, or that the real one lacks, and can choose the wrong order."], "values": {"log_moment_slope_with_log_volume": 1.26, "hydrostatic_bulk_modulus_GPa": 109}, "structure": {"cell": {"a": 4.612, "c": 15.321}, "sites": [["Zr", "4e", 0, 0, 0.2483], ["Zr", "8g", 0, 0.5, 0.1092], ["Co", "2a", 0, 0, 0], ["Pd", "2b", 0, 0, 0.5]], "relaxed_in": "r²SCAN", "starting_structure": "a calculated one from the Alexandria database"}, "ground_state": {"method": "r²SCAN", "program": "dft", "energy_above_hull_meV_per_atom": 50, "magnetic_order": "ferromagnetic"}, "notes_on_the_results": {"notes": ["With 2% less and more volume (steps of 0.02 in ln V), and the shape and atoms relaxed, in the same magnetic order, the pressure changes by +2.25 and −2.10 GPa, which is a bulk modulus of 109 GPa. Each 1% of volume changes a by 0.27% and c by 0.46%.", "The integral of the spin density's size, which is 0.31 μB per atom, changes by −2.62% when squeezed and by +2.42% when stretched, so d ln m/d ln V is 1.26. The net moment changes by −0.029 and +0.036 μB per formula unit."]}, "run_times": {"this_property": ["r²SCAN relaxation in a fixed cell, 5 runs (8 atoms, 576 k-points, spin-polarised): from 20 s (2 steps) to 31 s (3 steps) on 16 vCPUs, summing to 2.0 min."]}}